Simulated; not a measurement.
{"series": "The step along [01-1] (that of faces tilted towards (111)) between (211) terraces, on the (433) faces of bcc crystals", "what_changes": "the crystal", "about": "These values are gathered from the members' own records, and the series may have further members that aren't given here. A pair of members is compared in the methods that have both. The methods disagree on it if two put it in opposite orders, each by more than any stated margin, and it's otherwise too close to tell if one is within that margin. Signs are counted likewise. A percentage is null where the mean size is within the margin. Agreement between methods doesn't show that they're right.", "quantities": [{"quantity": "the step's energy, in meV/Å", "methods_and_checks": ["Single points in VASP on PBEsol's structures, each stretched to the method's own bulk lattice, at 0 K and with no reconstruction. The slabs are about 18 Å thick, with 0.3 eV of smearing. The method missed our check against 13 measured step energies: r²SCAN+rVV10 was within 20% on Cu, Ag, Pt and Pb, but far off on TiN(111) and Nb(110). Its dipoles were 28% and 76% under two measured ones."], "members": [{"member": "Mo", "r²SCAN+rVV10": 71.1, "PBEsol": 69.6, "RPBE": 59.8, "LDA": 72.5}, {"member": "W", "note": "A numerical check moves PBEsol's 379 meV by 62 meV, so the values may be off by about as much.", "r²SCAN+rVV10": 88.2, "PBEsol": 84.8, "RPBE": 75.2, "LDA": 86.7}], "agreement": {"margin": 3.0, "all methods": {"on_each_member's_sign": {"agree": 2, "disagree": 0}, "on_each_pair's_order": {"agree": 1, "disagree": 0}}, "PBEsol against r²SCAN+rVV10": {"on_each_member's_sign": {"agree": 2, "disagree": 0}, "on_each_pair's_order": {"agree": 1, "disagree": 0}, "mean_difference": -2.45, "mean_absolute_difference_as_percent_of_the_mean_size": 3.1, "mean_absolute_difference_in_changes_between_members_as_percent_of_their_mean_size": 11.1}, "RPBE against r²SCAN+rVV10": {"on_each_member's_sign": {"agree": 2, "disagree": 0}, "on_each_pair's_order": {"agree": 1, "disagree": 0}, "mean_difference": -12.1, "mean_absolute_difference_as_percent_of_the_mean_size": 15.3, "mean_absolute_difference_in_changes_between_members_as_percent_of_their_mean_size": 9.9}, "LDA against r²SCAN+rVV10": {"on_each_member's_sign": {"agree": 2, "disagree": 0}, "on_each_pair's_order": {"agree": 1, "disagree": 0}, "mean_difference": -0.05, "mean_absolute_difference_as_percent_of_the_mean_size": 1.8, "mean_absolute_difference_in_changes_between_members_as_percent_of_their_mean_size": 17.0}}}, {"quantity": "the step's dipole, in debye for each period", "methods_and_checks": ["Single points in VASP on PBEsol's structures, each stretched to the method's own bulk lattice, at 0 K and with no reconstruction. The slabs are about 18 Å thick, with 0.3 eV of smearing. The method missed our check against 13 measured step energies: r²SCAN+rVV10 was within 20% on Cu, Ag, Pt and Pb, but far off on TiN(111) and Nb(110). Its dipoles were 28% and 76% under two measured ones."], "members": [{"member": "Mo", "r²SCAN+rVV10": 0.123, "PBEsol": 0.122, "RPBE": 0.116, "LDA": 0.121}, {"member": "W", "note": "A numerical check moves PBEsol's 379 meV by 62 meV, so the values may be off by about as much.", "r²SCAN+rVV10": 0.172, "PBEsol": 0.174, "RPBE": 0.171, "LDA": 0.17}], "agreement": {"margin": 0.02, "all methods": {"on_each_member's_sign": {"agree": 2, "disagree": 0}, "on_each_pair's_order": {"agree": 1, "disagree": 0}}, "PBEsol against r²SCAN+rVV10": {"on_each_member's_sign": {"agree": 2, "disagree": 0}, "on_each_pair's_order": {"agree": 1, "disagree": 0}, "mean_difference": 0.0005, "mean_absolute_difference_as_percent_of_the_mean_size": 1.0, "mean_absolute_difference_in_changes_between_members_as_percent_of_their_mean_size": 6.1}, "RPBE against r²SCAN+rVV10": {"on_each_member's_sign": {"agree": 2, "disagree": 0}, "on_each_pair's_order": {"agree": 1, "disagree": 0}, "mean_difference": -0.004, "mean_absolute_difference_as_percent_of_the_mean_size": 2.7, "mean_absolute_difference_in_changes_between_members_as_percent_of_their_mean_size": 12.2}, "LDA against r²SCAN+rVV10": {"on_each_member's_sign": {"agree": 2, "disagree": 0}, "on_each_pair's_order": {"agree": 1, "disagree": 0}, "mean_difference": -0.002, "mean_absolute_difference_as_percent_of_the_mean_size": 1.4, "mean_absolute_difference_in_changes_between_members_as_percent_of_their_mean_size": 0.0}}}]}